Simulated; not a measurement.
{"formula": "CuInF5", "space_group": "C2/c", "property": "magnetic ground state among collinear orders", "method": {"name": "r²SCAN", "program": "dft", "known_error": "On insulators without a U in our tests, it told rightly whether a magnet has a net moment or is an antiferromagnet in 124 of 135, missed measured ordered moments by 0.4 μB on average, and gave an order to 9 of 22 that really have none. Its competing phases and elements may have used one too. Put on one zero, their energies agreed within 0.13 meV per atom in nine of ten, but about one magnetic run in fifty ended in another state."}, "notes": ["The moments are spins alone, and a site's is that within a sphere whose radius is about 0.4 of its atom's shortest bond.", "A label such as F3 counts that element's sites, in the structure's order."], "caution": "Some of these results are doubtful; see the notes after them.", "values": {"magnetic_order": "antiferromagnetic", "kind_of_order_is_decided_in_this_method": true, "net_moment_μB_per_formula_unit": 0.0, "site_moments_μB": {"Cu": [0.77, -0.77], "F3": [0.05, -0.05]}, "list_of_orders": [{"order": "the ground state's order (spins opposed in all of the Cu–Cu pairs at 3.44 Å and all at 5.44 Å)", "energy_meV_per_magnetic_atom": -13.7}, {"order": "spins opposed in all of the Cu–Cu pairs at 3.44 Å and none at 5.44 Å", "energy_meV_per_magnetic_atom": -13.3}, {"order": "spins opposed in half of the Cu–Cu pairs at 3.44 Å and all at 5.44 Å", "energy_meV_per_magnetic_atom": -7.1}, {"order": "spins opposed in half of the Cu–Cu pairs at 3.44 Å and none at 5.44 Å", "energy_meV_per_magnetic_atom": -6.8}, {"order": "parallel spins", "energy_meV_per_magnetic_atom": 0}]}, "structure": {"cell": {"a": 8.337, "b": 6.993, "c": 6.89, "beta": 111.5}, "sites": [["Cu", "4a", 0, 0, 0], ["In", "4e", 0, 0.4427, 0.25], ["F", "4e", 0, 0.1229, 0.25], ["F", "8f", 0.0209, 0.3291, 0.9631], ["F", "8f", 0.2352, 0.0571, 0.6347]], "relaxed_in": "r²SCAN", "starting_structure": "a calculated one from the Alexandria database"}, "ground_state": {"method": "r²SCAN", "program": "dft", "energy_above_hull_meV_per_atom": 33}, "notes_on_the_results": {"notes": ["By their coarse meshes of k-points, the list's energies can be several meV off.", "Spins are opposed in all of the Cu–Cu pairs at 3.44 Å. The spins form alternating (1 0 −1) layers, 3.1 Å apart.", "This is the lowest state found from eight collinear starts. The list's distances and energies, per Cu, are from rougher runs with fewer k-points, on the structure relaxed from parallel spins. With the full k-points, and relaxed only where that promised a gain, this state lies 13.7 meV per Cu below parallel spins. Relaxing this order promised next to no gain, so its structure is the one to which the parallel start relaxed. The list leaves out further states, from −0.7 up.", "Without a U, the gap in r²SCAN of a compound with moments on an open d shell can be several times too narrow."]}}